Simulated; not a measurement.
{"film": "amorphous In–Ga–Zn oxide (In:Ga:Zn = 3:1:1)", "defect": "one added H", "method": "Plane-wave PAW DFT in VASP 6.6.1, with the potentials In_d, Ga_d_GW, Zn, O and H, at 450 eV, in a periodic amorphous cell of about 72 metal atoms, made self-consistent at the one k-point (¼, ¼, ¼). Each run begins with a rough one in PBEsol, which in a charged cell gives a BRMIX warning, as it starts from neutral atoms. Every run is a single point at a structure that r²SCAN relaxed in our DFT code, in a cell that a learned potential had quenched. A defect's structure is a minimum from a search about one site. It needn't be the lowest there, nor its charge the stable one. The cell has one defect for about 100 O, and a uniform background cancels any charge. Its O are matched to the perfect film's by the least movement, which also names any vacant site, and a distance from the defect is from the nearest of that site and its H. r²SCAN and LAK are meta-GGAs, and HSE06 is a screened hybrid. A shift is a core electron's binding energy, as XPS sees it, less its element's mean in the perfect cell. An initial-state shift has no hole, and is that of the depth of r²SCAN's 1s level, for the metals too. A shift with the hole comes from the cost in total energy of taking an electron from one atom's O 1s, In 3d, Ga 2p or Zn 2p shell and out of the cell, while the valence electrons relax, without spin, and the atoms and the other core electrons are held. That cost less the 1s level's depth is set against its mean over eight O, or two atoms of that metal, drawn at random from the perfect cell, and the difference is added to the initial-state shift. A defect's cell is aligned with the perfect one on the levels of the half of the atoms that lie furthest from the defect. The atoms described are any hydroxyl's O, the nearest metal to any H on metal and, where electrons are trapped, the nearby metal or pair of metals whose spheres gain most s electrons in r²SCAN. Beside an H, those must also match the metals that hold the electrons in our DFT code. If that leaves no O or no metal, the most changed one is added, which is that within 4 Å whose 1s level the defect moves most, up or down. In, Ga and Zn count as bonded to O within 2.65, 2.35 and 2.5 Å, and to H within 2.45, 2.2 and 2.25, and H to O within 1.3.", "film's_making": "The film is modelled by 8 cubic, periodic and stoichiometric cells of 168 atoms, with no surface and no hydrogen of their own. A learned potential cooled each from a melt, at 10 K/ps from 1,900 to 700 K, at no pressure. r²SCAN relaxed the cells to zero pressure, though a cube keeps a shear stress of about 1 GPa, and aged them: it put a vacancy (neutral, and +2) or a proton at each O, or a hydride beside each metal atom, relaxed, undid that and relaxed again, and kept any form that was over 0.04 eV lower with no O–O or metal–metal bond. A wider search can still find lower ones. A sputtered or ALD film isn't made so, and its structure may differ.", "known_errors": "An initial-state shift can have the wrong sign beside a defect: in our first 450 or so defects, r²SCAN's hole added 0.4 to 1.0 eV at a hydroxyl, and took 0.3 to 1.0 eV from a metal with trapped electrons, 0.2 ± 0.1 from a hydride's metal and 0.1 ± 0.2 from an O beside a vacancy. Beside a charged defect that was alone, with no free carriers, the shifts would be roughly 0.2 eV higher for each positive charge and lower for each negative one, which can be 100% of them, and that isn't added. The few drawn atoms leave the zero of the shifts with a hole unsure by about 0.04 eV, or 8% of a shift of 0.5 eV. In five defects' cells, a cutoff of 600 eV or four k-points moved r²SCAN's shifts by at most 0.01 eV, or 2% of their mean size. Between gases, such shifts were within about 5% of those of PySCF with all electrons, though each metal had only two or three gases. No larger cell was tried, and no second code has repeated a film.", "lab_check": "Against hydroxyls' measured O 1s shifts in eight crystalline hydroxides and oxyhydroxides, r²SCAN's were 14% (0.16 eV) off on average, mostly too small, which passes our bar of 25%. LAK's and HSE06's were 12% off. In amorphous InGaZnO₄, ZnGa₂O₄ and ZnAl₂O₄, seven separations of O 1s from a metal's line, less the same in that metal's own oxide, were 92% (0.23 eV) off in r²SCAN, which misses that bar, though the sources themselves scatter by 0.1 to 0.3 eV. The shifts of metal–metal bonds in GaSe and InSe had the right sign and were 33% too small, but are too few for a test. No shift at a vacancy or a hydride was checked.", "series": "XPS shifts: added H atoms in amorphous In–Ga–Zn oxide (In:Ga:Zn = 3:1:1)", "cell": {"name": "cell 3, site 154", "atoms_with_no_defect": "In42 Ga14 Zn14 O98", "side_Å": 13.0, "film's_density_g/cm³": 6.27}, "charge": "−1", "hydrogen_is": "H on metal", "atoms_within_4_Å_of_the_defect_or_described_below,_by_their_numbers_in_this_cell,_xyz_in_Å": "H 168: 0.00 0.00 0.00; In 31: -1.45 -0.45 -1.12; In 11: 0.62 -1.67 0.88; O 119: -0.76 -0.53 2.19; O 77: 0.29 -2.06 -1.36; In 28: -1.53 1.49 1.63; O 154: -2.34 1.33 -0.31; O 85: 2.19 0.45 -1.58; O 75: -0.44 0.61 -2.67; Zn 68: 1.08 -0.75 -2.58; O 120: -0.32 2.98 0.59; O 162: 2.58 -1.30 1.15; In 24: -0.83 2.77 -1.44; O 93: -2.71 -1.92 -0.38; Zn 63: 3.38 -0.19 -0.26; O 146: -0.21 -3.57 0.93; O 150: 1.93 0.76 3.11; Zn 69: 0.59 -0.54 3.71; Zn 57: -2.33 -1.51 2.85", "about_this_form": ["This form came from a search for H on metal, which usually isn't the lowest at this charge: in r²SCAN a hydroxyl beside a metal–metal bond is often lower.", "The film doesn't go back once this defect is undone, so its changes include a lasting rearrangement."], "atoms": [{"line": "O 1s of atom 119", "is": "the most changed O within 4 Å", "neighbours_(and_how_many_O_each_metal_has)": "Zn at 1.96 Å (4 O), Zn at 2.03 Å (4 O), In at 2.22 Å (4 O), In at 2.23 Å (5 O)", "from_the_defect_Å": 2.38, "in_the_perfect_film": "Zn at 2.03 Å (4 O), In at 2.16 Å (5 O), In at 2.25 Å (5 O), In at 2.27 Å (6 O)", "moved_from_there_Å": 0.97, "initial-state_shift_in_r²SCAN_eV": -0.06, "of_which_the_change_from_the_perfect_film_eV": -0.42, "shift_with_the_hole_eV": {"r²SCAN": -0.25, "LAK": -0.31, "HSE06": -0.29}}, {"line": "In 3d of atom 31", "is": "the nearest metal to an H on metal", "neighbours": "O at 2.07, 2.14, 2.15, 2.29 and 2.38 Å; H at 1.89 Å; nearest metal Zn at 2.93 Å", "from_the_defect_Å": 1.89, "in_the_perfect_film": "O at 2.06, 2.12, 2.14, 2.27, 2.33 and 2.40 Å; nearest metal Zn at 3.00 Å", "moved_from_there_Å": 0.19, "initial-state_shift_in_r²SCAN_eV": 0.01, "of_which_the_change_from_the_perfect_film_eV": -0.1, "shift_with_the_hole_eV": {"r²SCAN": -0.12, "LAK": -0.16, "HSE06": -0.16}}], "other_atoms_within_4_Å": {"columns": "the atom (and its neighbours), its distance from the defect in Å, its initial-state shift in r²SCAN, and the change in that from the perfect film, in eV", "rows": ["In 11 (4 O and 1 H, was 5 O) 1.99 0.00 -0.12", "O 77 (In3Zn) 2.48 -0.10 -0.35", "In 28 (5 O) 2.69 0.19 0.07", "O 154 (In4) 2.71 -0.22 -0.01", "O 85 (InZn2) 2.73 -0.71 -0.13", "O 75 (In3Zn) 2.78 -0.17 -0.11", "Zn 68 (4 O) 2.89 -0.28 -0.05", "O 120 (In3) 3.05 -0.39 0.00", "O 162 (In2Zn) 3.11 -0.84 -0.23", "In 24 (6 O) 3.23 0.15 0.12", "O 93 (In4) 3.35 0.00 -0.03", "Zn 63 (4 O) 3.40 -0.46 -0.02", "O 146 (In2Zn) 3.70 -0.29 -0.12", "O 150 (Ga2Zn) 3.74 -0.07 -0.36", "Zn 69 (4 O) 3.79 -0.14 -0.71", "Zn 57 (4 O) 3.97 -0.33 -0.36"]}, "initial-state_shifts_in_r²SCAN_of_the_cell's_98_O": {"mean_change_from_the_perfect_film_of_the_10_within_4_Å_eV": -0.18, "greatest_eV": {"here": 0.96, "at_the_same_sites_in_the_perfect_film": 0.93}, "number_over_+0.8_eV": {"here": 2, "at_the_same_sites_in_the_perfect_film": 3}}, "rough_addition_to_the_shifts_beside_the_defect_if_it_were_alone,_with_no_background_or_free_carriers,_as_a_point_charge_in_the_film's_calculated_static_permittivity_eV": -0.18, "mean_seconds_for_one_hole_on_16_vCPUs,_with_the_last_two_starting_from_r²SCAN's_orbitals": {"the start in PBEsol": 252, "r²SCAN": 394, "LAK": 494, "HSE06": 2627}, "run_times": ["r²SCAN ground state, with core levels and field gradients, in VASP, 2 runs (168 to 169 atoms): 531 to 754 s each on 16 vCPUs (AMD EPYC, Intel Xeon).", "single points with a core hole in r²SCAN, then LAK, then HSE06, in VASP, 2 runs (169 atoms): 3,609 to 3,929 s each on 16 vCPUs (AMD EPYC, Intel Xeon).", "LAK ground state, with core levels and field gradients, in VASP (169 atoms): 672 s on 16 vCPUs (Intel Xeon).", "HSE06 ground state, with core levels and field gradients, in VASP (169 atoms): 4,157 s on 16 vCPUs (AMD EPYC)."]}